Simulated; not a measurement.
{"formula": "Y2Rh6Si", "space_group": "Fm-3m", "property": "relaxed structure and formation energy", "method": {"name": "r²SCAN", "program": "dft", "known_error": "On alloys and other crystals with few anions or none in our tests, it missed measured formation enthalpies by 0.05 eV per atom and volumes by 1.5% on average. Its competing phases and elements may have used any of our builds. Put on one zero, their energies agreed within 0.13 meV per atom in nine of ten, but about one magnetic run in fifty ended in another state."}, "notes": ["A learned potential took the relaxation's first steps, and DFT finished it. No distortion of lower symmetry was looked for, except any that an order of spins or orbitals brings, so the crystal may be unstable against one.", "The hull is built from a list of measured and predicted phases of these elements, in the same method. Most of those were relaxed by a learned potential and then loosely by DFT, which in a few left the potential's cell as it was.", "In our tests the cohesive energies of 22 transition metals missed by 0.4 eV per atom on average, and a compound carries its elements' errors in proportion.", "The states at the Fermi level are averaged over about 0.1 eV.", "The formation energy is relative to hcp Y (ferromagnetic in r²SCAN, unlike the real metal; the moments lower that metal by about 40 meV per Y atom), fcc Rh and diamond Si.", "Our list of phases has no other structure of this formula, so none was compared."], "caution": "Some of these results are doubtful; see the notes after them.", "structure": {"cell": {"a": 8.391}, "sites": [["Y", "8c", 0.25, 0.25, 0.25], ["Rh", "24e", 0.2707, 0, 0], ["Si", "4a", 0, 0, 0]], "relaxed_in": "r²SCAN", "before_relaxation": {"source": "a guess, made by putting other elements into another crystal's structure, and relaxing or resizing it with learned potentials", "space_group": "Fm-3m", "cell": {"a": 8.395}, "sites": [["Y", "8c", 0.25, 0.25, 0.25], ["Rh", "24e", 0.2703, 0, 0], ["Si", "4a", 0, 0, 0]]}}, "values": {"formation_energy_eV_per_atom": -0.788, "energy_above_hull_meV_per_atom": 2, "cohesive_energy_eV_per_atom": 5.85, "band_gap_eV": 0.0, "states_at_fermi_level_per_eV_per_atom": 0.8, "unenhanced_sommerfeld_coefficient_mJ_per_K2_per_mol_of_atoms": 1.89, "density_g_per_cm3": 9.26, "volume_Å3_per_atom": 16.41, "magnetic_order": "none", "list_of_orders": [{"order": "parallel spins", "energy_meV_per_magnetic_atom": -0.7}, {"order": "no moments", "energy_meV_per_magnetic_atom": 0}], "dimensions_of_bonding": 3, "is_polar": false, "nearest_neighbours_Å": {"Rh–Si": 2.27, "Y–Rh": 2.97}, "neighbours": {"Y": "12 Rh at 2.97 Å [cuboctahedron]", "Rh": "1 Si at 2.27 Å, 4 Rh at 2.72 Å and 4 Y at 2.97 Å", "Si": "6 Rh at 2.27 Å [octahedron]"}, "shortest_distances_of_other_pairs_Å": {"Y–Si": 3.63}, "lowest_mixture_of_other_formulas": [{"formula": "YRh3", "space_group": "P6_3/mmc", "share_of_atoms": 0.381, "formation_energy_eV_per_atom": -0.598, "structure_is_from": "the Materials Project"}, {"formula": "Y2Rh12Si7", "space_group": "P-3", "share_of_atoms": 0.333, "formation_energy_eV_per_atom": -1.022, "structure_is_from": "Alexandria"}, {"formula": "YRh2", "space_group": "Fd-3m", "share_of_atoms": 0.286, "formation_energy_eV_per_atom": -0.774, "structure_is_from": "the Materials Project"}], "energy_above_that_mixture_meV_per_atom": 2}, "notes_on_the_results": {"notes": ["The relaxed crystal is itself among the listed phases, one built by analogy with a form of Ce₂Rh₆Si.", "This is the lowest state found from eight collinear starts. The list's distances and energies, per Rh, are from rougher runs with fewer k-points, on the structure relaxed from parallel spins. With the two compared states relaxed and with the full k-points, the lowest of them loses its moments."]}, "run_times": {"relaxation_and_ground_state": ["The learned potential PET-MAD, first guess at the structure, which DFT may not use (9 atoms): 6 s on 4 vCPUs (Intel Xeon).", "r²SCAN single point, 15 runs: from 6 s (9 atoms, 6×6×6 k-mesh, light settings) to 83 s (18 atoms, 108 k-points, spin-polarised, light settings) on 4 vCPUs (AMD EPYC), summing to 4.8 min.", "r²SCAN relaxation (9 atoms, 7×7×7 k-mesh, 4 steps): 9 s on 4 vCPUs (AMD EPYC).", "r²SCAN single point with band energies (9 atoms, 7×7×7 k-mesh, bands at 68 k-points): 16 s on 4 vCPUs (AMD EPYC).", "Together these used 21 vCPU-minutes."]}}